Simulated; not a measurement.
{"series": "Responses to fields and strains: ZrO2 with 2 X on cation sites and 2 V on cation sites, in a cell of 32 formula units, stress-free", "what_changes": "the element X", "about": "These values are gathered from the members' own records, and the series may have further members that aren't given here. A pair of members is compared in the methods that have both. The methods disagree on it if two put it in opposite orders, each by more than any stated margin, and it's otherwise too close to tell if one is within that margin. Signs are counted likewise. A percentage is null where the mean size is within the margin. Agreement between methods doesn't show that they're right.", "quantities": [{"quantity": "the polar phase's mean static permittivity", "methods_and_checks": ["DFT, for one domain at 0 K, from structures that the learned potential PET-MAD proposed. Each functional has its own relaxations. Against measurements, the static permittivity of stress-free cells in r²SCAN+rVV10 had errors of −31 to +145% (8 values) in HfO2 and its alloys and −11 to +27% (6 values) in ZrO2 and its alloys."], "members": [{"member": "Al", "note": "No value in r²SCAN+rVV10. It relaxed to a structure nearer to the tetragonal phase."}, {"member": "Ga", "note": "No value in r²SCAN+rVV10. It relaxed to a structure nearer to the tetragonal phase."}, {"member": "Sc", "note": "In HSE06 the polar cell lies 25% of the way from the pure phase to the tetragonal phase, so its piezoelectric constants can be far from an undistorted one's.", "r²SCAN+rVV10": 32.2, "r²SCAN": 32.5, "PBEsol": 36.2, "LDA": 34.7, "HSE06": 31.3}, {"member": "Y", "note": "In r²SCAN and HSE06 the polar cell lies 29 to 34% of the way from the pure phase to the tetragonal phase, so its piezoelectric constants can be far from an undistorted one's. The polar phase's ions don't respond linearly to fields of ±1 MV/cm in r²SCAN+rVV10, so its linear values may hold only for much smaller ones.", "r²SCAN+rVV10": 39.9, "r²SCAN": 42.9, "PBEsol": 34.5, "LDA": 32.7, "HSE06": 42.4}, {"member": "La", "note": "No value in r²SCAN+rVV10. It relaxed to a structure nearer to the tetragonal phase."}], "agreement": {"margin": 0.3, "all methods": {"on_each_member's_sign": {"agree": 2, "disagree": 0}, "on_each_pair's_order": {"agree": 0, "disagree": 1}}, "r²SCAN against r²SCAN+rVV10": {"on_each_member's_sign": {"agree": 2, "disagree": 0}, "on_each_pair's_order": {"agree": 1, "disagree": 0}, "mean_difference": 1.65, "mean_absolute_difference_as_percent_of_the_mean_size": 4.6, "mean_absolute_difference_in_changes_between_members_as_percent_of_their_mean_size": 35.1}, "PBEsol against r²SCAN+rVV10": {"on_each_member's_sign": {"agree": 2, "disagree": 0}, "on_each_pair's_order": {"agree": 0, "disagree": 1}, "mean_difference": -0.7, "mean_absolute_difference_as_percent_of_the_mean_size": 13.0, "mean_absolute_difference_in_changes_between_members_as_percent_of_their_mean_size": 122.1}, "LDA against r²SCAN+rVV10": {"on_each_member's_sign": {"agree": 2, "disagree": 0}, "on_each_pair's_order": {"agree": 0, "disagree": 1}, "mean_difference": -2.35, "mean_absolute_difference_as_percent_of_the_mean_size": 13.5, "mean_absolute_difference_in_changes_between_members_as_percent_of_their_mean_size": 126.0}, "HSE06 against r²SCAN+rVV10": {"on_each_member's_sign": {"agree": 2, "disagree": 0}, "on_each_pair's_order": {"agree": 1, "disagree": 0}, "mean_difference": 0.8, "mean_absolute_difference_as_percent_of_the_mean_size": 4.7, "mean_absolute_difference_in_changes_between_members_as_percent_of_their_mean_size": 44.2}}}, {"quantity": "the polar phase's e33, in C/m²", "methods_and_checks": ["DFT, for one domain at 0 K, from structures that the learned potential PET-MAD proposed. Each functional has its own relaxations. Signs are for an axis along the polarisation, as counted from the fluorite structure. This quantity wasn't checked against measurements in HfO2 or ZrO2."], "members": [{"member": "Al", "note": "No value in r²SCAN+rVV10. It relaxed to a structure nearer to the tetragonal phase."}, {"member": "Ga", "note": "No value in r²SCAN+rVV10. It relaxed to a structure nearer to the tetragonal phase."}, {"member": "Sc", "note": "In HSE06 the polar cell lies 25% of the way from the pure phase to the tetragonal phase, so its piezoelectric constants can be far from an undistorted one's.", "r²SCAN+rVV10": -2.24, "r²SCAN": -1.8, "PBEsol": -2.29, "LDA": -2.3, "HSE06": -1.52}, {"member": "Y", "note": "In r²SCAN and HSE06 the polar cell lies 29 to 34% of the way from the pure phase to the tetragonal phase, so its piezoelectric constants can be far from an undistorted one's. The polar phase's ions don't respond linearly to fields of ±1 MV/cm in r²SCAN+rVV10, so its linear values may hold only for much smaller ones.", "r²SCAN+rVV10": -2.98, "r²SCAN": -1.9, "PBEsol": -1.11, "LDA": -1.87, "HSE06": -0.67}, {"member": "La", "note": "No value in r²SCAN+rVV10. It relaxed to a structure nearer to the tetragonal phase."}], "agreement": {"margin": 0.015, "all methods": {"on_each_member's_sign": {"agree": 2, "disagree": 0}, "on_each_pair's_order": {"agree": 0, "disagree": 1}}, "r²SCAN against r²SCAN+rVV10": {"on_each_member's_sign": {"agree": 2, "disagree": 0}, "on_each_pair's_order": {"agree": 1, "disagree": 0}, "mean_difference": 0.76, "mean_absolute_difference_as_percent_of_the_mean_size": 29.1, "mean_absolute_difference_in_changes_between_members_as_percent_of_their_mean_size": 86.5}, "PBEsol against r²SCAN+rVV10": {"on_each_member's_sign": {"agree": 2, "disagree": 0}, "on_each_pair's_order": {"agree": 0, "disagree": 1}, "mean_difference": 0.91, "mean_absolute_difference_as_percent_of_the_mean_size": 36.8, "mean_absolute_difference_in_changes_between_members_as_percent_of_their_mean_size": 259.5}, "LDA against r²SCAN+rVV10": {"on_each_member's_sign": {"agree": 2, "disagree": 0}, "on_each_pair's_order": {"agree": 0, "disagree": 1}, "mean_difference": 0.525, "mean_absolute_difference_as_percent_of_the_mean_size": 22.4, "mean_absolute_difference_in_changes_between_members_as_percent_of_their_mean_size": 158.1}, "HSE06 against r²SCAN+rVV10": {"on_each_member's_sign": {"agree": 2, "disagree": 0}, "on_each_pair's_order": {"agree": 0, "disagree": 1}, "mean_difference": 1.52, "mean_absolute_difference_as_percent_of_the_mean_size": 58.0, "mean_absolute_difference_in_changes_between_members_as_percent_of_their_mean_size": 214.9}}}, {"quantity": "the polar phase's d33 with its plane clamped, in pm/V", "methods_and_checks": ["DFT, for one domain at 0 K, from structures that the learned potential PET-MAD proposed. Each functional has its own relaxations. Signs are for an axis along the polarisation, as counted from the fluorite structure. This quantity wasn't checked against measurements in HfO2 or ZrO2."], "members": [{"member": "Al", "note": "No value in r²SCAN+rVV10. It relaxed to a structure nearer to the tetragonal phase."}, {"member": "Ga", "note": "No value in r²SCAN+rVV10. It relaxed to a structure nearer to the tetragonal phase."}, {"member": "Sc", "note": "In HSE06 the polar cell lies 25% of the way from the pure phase to the tetragonal phase, so its piezoelectric constants can be far from an undistorted one's.", "r²SCAN+rVV10": -6.46, "r²SCAN": -5.22, "PBEsol": -6.95, "LDA": -6.62, "HSE06": -4.28}, {"member": "Y", "note": "In r²SCAN and HSE06 the polar cell lies 29 to 34% of the way from the pure phase to the tetragonal phase, so its piezoelectric constants can be far from an undistorted one's. The polar phase's softest strain has a modulus of 41 GPa in r²SCAN+rVV10, 29 GPa in r²SCAN, 51 GPa in PBEsol, 65 GPa in LDA and 18 GPa in HSE06, so the constants d that involve it are uncertain. The polar phase's ions don't respond linearly to fields of ±1 MV/cm in r²SCAN+rVV10, so its linear values may hold only for much smaller ones.", "r²SCAN+rVV10": -9.8, "r²SCAN": -6.28, "PBEsol": -3.18, "LDA": -5.31, "HSE06": -0.83}, {"member": "La", "note": "No value in r²SCAN+rVV10. It relaxed to a structure nearer to the tetragonal phase."}], "agreement": {"margin": 0.05, "all methods": {"on_each_member's_sign": {"agree": 2, "disagree": 0}, "on_each_pair's_order": {"agree": 0, "disagree": 1}}, "r²SCAN against r²SCAN+rVV10": {"on_each_member's_sign": {"agree": 2, "disagree": 0}, "on_each_pair's_order": {"agree": 1, "disagree": 0}, "mean_difference": 2.38, "mean_absolute_difference_as_percent_of_the_mean_size": 29.3, "mean_absolute_difference_in_changes_between_members_as_percent_of_their_mean_size": 68.3}, "PBEsol against r²SCAN+rVV10": {"on_each_member's_sign": {"agree": 2, "disagree": 0}, "on_each_pair's_order": {"agree": 0, "disagree": 1}, "mean_difference": 3.07, "mean_absolute_difference_as_percent_of_the_mean_size": 43.7, "mean_absolute_difference_in_changes_between_members_as_percent_of_their_mean_size": 212.9}, "LDA against r²SCAN+rVV10": {"on_each_member's_sign": {"agree": 2, "disagree": 0}, "on_each_pair's_order": {"agree": 0, "disagree": 1}, "mean_difference": 2.17, "mean_absolute_difference_as_percent_of_the_mean_size": 28.6, "mean_absolute_difference_in_changes_between_members_as_percent_of_their_mean_size": 139.2}, "HSE06 against r²SCAN+rVV10": {"on_each_member's_sign": {"agree": 2, "disagree": 0}, "on_each_pair's_order": {"agree": 0, "disagree": 1}, "mean_difference": 5.58, "mean_absolute_difference_as_percent_of_the_mean_size": 68.6, "mean_absolute_difference_in_changes_between_members_as_percent_of_their_mean_size": 203.3}}}, {"quantity": "the tetragonal phase's mean static permittivity", "methods_and_checks": ["DFT, for one domain at 0 K, from structures that the learned potential PET-MAD proposed. Each functional has its own relaxations. Against measurements, the static permittivity of stress-free cells in r²SCAN+rVV10 had errors of −31 to +145% (8 values) in HfO2 and its alloys and −11 to +27% (6 values) in ZrO2 and its alloys."], "members": [{"member": "Al", "note": "In every method the tetragonal cell has distorted with the cell's own period, and only 57 to 61% of the Hf and Zr that could have eight bonds keep them. That can halve its permittivity.", "r²SCAN+rVV10": 30.7, "r²SCAN": 32.0, "PBEsol": 33.4, "LDA": 30.5, "HSE06": 31.2}, {"member": "Ga", "note": "In every method the tetragonal cell has distorted with the cell's own period, and only 54 to 61% of the Hf and Zr that could have eight bonds keep them. That can halve its permittivity.", "r²SCAN+rVV10": 33.0, "r²SCAN": 34.1, "PBEsol": 35.9, "LDA": 32.9, "HSE06": 33.2}, {"member": "Sc", "note": "In r²SCAN, PBEsol and HSE06 the tetragonal cell has distorted with the cell's own period, and only 71 to 79% of the Hf and Zr that could have eight bonds keep them. That can halve its permittivity. The other methods are in a less distorted form. In r²SCAN+rVV10 the tetragonal cell would deform if it were wholly free, so its permittivity is only that of a held cell. The other methods weren't tested for that.", "PBEsol": 44.7, "LDA": 38.0}, {"member": "Y", "note": "In HSE06 the tetragonal cell has distorted with the cell's own period, and only 75% of the Hf and Zr that could have eight bonds keep them. That can halve its permittivity. The other methods are in a less distorted form.", "r²SCAN+rVV10": 36.7, "r²SCAN": 39.7, "PBEsol": 39.8, "LDA": 34.4, "HSE06": 38.4}, {"member": "La", "note": "In r²SCAN and HSE06 the tetragonal cell has distorted with the cell's own period, and only 75 to 79% of the Hf and Zr that could have eight bonds keep them. That can halve its permittivity. The other methods are in a less distorted form.", "r²SCAN+rVV10": 37.8, "r²SCAN": 40.0, "PBEsol": 41.1, "LDA": 35.7, "HSE06": 40.2}]}, {"quantity": "the monoclinic phase's mean static permittivity", "methods_and_checks": ["DFT, for one domain at 0 K, from structures that the learned potential PET-MAD proposed. Each functional has its own relaxations. Against measurements, the static permittivity of stress-free cells in r²SCAN+rVV10 had errors of −31 to +145% (8 values) in HfO2 and its alloys and −11 to +27% (6 values) in ZrO2 and its alloys."], "members": [{"member": "Al", "r²SCAN+rVV10": 21.6, "r²SCAN": 21.9, "PBEsol": 22.9, "LDA": 22.4, "HSE06": 21.2}, {"member": "Ga", "r²SCAN+rVV10": 21.9, "r²SCAN": 22.2, "PBEsol": 23.2, "LDA": 22.5, "HSE06": 21.4}, {"member": "Sc", "r²SCAN+rVV10": 21.7, "r²SCAN": 21.9, "PBEsol": 23.0, "LDA": 23.4, "HSE06": 21.1}, {"member": "Y", "r²SCAN+rVV10": 21.5, "r²SCAN": 21.9, "PBEsol": 22.7, "LDA": 22.0, "HSE06": 21.2}, {"member": "La", "r²SCAN+rVV10": 22.4, "r²SCAN": 22.9, "PBEsol": 23.3, "LDA": 22.2, "HSE06": 22.3}], "agreement": {"margin": 0.2, "all methods": {"on_each_member's_sign": {"agree": 5, "disagree": 0}, "on_each_pair's_order": {"agree": 0, "disagree": 3, "too_close_to_tell": 7}}, "r²SCAN against r²SCAN+rVV10": {"on_each_member's_sign": {"agree": 5, "disagree": 0}, "on_each_pair's_order": {"agree": 6, "disagree": 0, "too_close_to_tell": 4}, "mean_difference": 0.34, "mean_absolute_difference_as_percent_of_the_mean_size": 1.6, "mean_absolute_difference_in_changes_between_members_as_percent_of_their_mean_size": 33.3}, "PBEsol against r²SCAN+rVV10": {"on_each_member's_sign": {"agree": 5, "disagree": 0}, "on_each_pair's_order": {"agree": 5, "disagree": 0, "too_close_to_tell": 5}, "mean_difference": 1.2, "mean_absolute_difference_as_percent_of_the_mean_size": 5.5, "mean_absolute_difference_in_changes_between_members_as_percent_of_their_mean_size": 42.9}, "LDA against r²SCAN+rVV10": {"on_each_member's_sign": {"agree": 5, "disagree": 0}, "on_each_pair's_order": {"agree": 1, "disagree": 2, "too_close_to_tell": 7}, "mean_difference": 0.68, "mean_absolute_difference_as_percent_of_the_mean_size": 3.5, "mean_absolute_difference_in_changes_between_members_as_percent_of_their_mean_size": 195.2}, "HSE06 against r²SCAN+rVV10": {"on_each_member's_sign": {"agree": 5, "disagree": 0}, "on_each_pair's_order": {"agree": 4, "disagree": 0, "too_close_to_tell": 6}, "mean_difference": -0.38, "mean_absolute_difference_as_percent_of_the_mean_size": 1.7, "mean_absolute_difference_in_changes_between_members_as_percent_of_their_mean_size": 57.1}}}]}